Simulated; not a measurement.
{"formula": "Zr3Zn3N", "space_group": "Fd-3m", "property": "surface energy and work function", "of": {"face": "(1 1 0)", "terminations": ["half a plane of Zn, with 2 Zr at 0.23 Å beneath it as cut", "half a plane of Zn, with Zr2Zn3N at 1.37 Å beneath it as cut"]}, "method": {"name": "r²SCAN on a slab", "program": "dft", "known_error": "In our r²SCAN tests, work functions were 0.2 eV too low on average and up to 0.7 (37 faces of 16 crystals), and five elements' mean surface energies within 21% of measurement; compounds' are untested."}, "notes": ["The surface stress is rough: in our test on one face of a metal, it went from 0.8 to 1.9 N/m with the mesh and the thickness.", "The cut leaves half of one plane on each side, and a face that ends in a whole plane can have very different values.", "The cut breaks 21.3 Zr–Zn (2.91 to 3.13 Å), 19.4 Zr–Zr (3.20 Å), 9.7 Zn–Zn (2.59 to 2.74 Å) and 5.8 Zr–N (2.26 Å) bonds per nm², for the two new faces together.", "The slab's two sides differ, so its energy and stress are their means, and any pair of numbers is in the order of the terminations.", "The slab is bare and stoichiometric. A learned potential (PET-OMat) chose its cut and starting positions, from which r²SCAN relaxed it, with its middle held. A reconstruction may have been missed, and no other thickness was tried."], "values": {"mean_surface_energy_J_per_m2": 1.98, "work_function_eV": [3.53, 3.67], "mean_tensile_surface_stress_averaged_over_directions_N_per_m": 1.9, "outer_atoms_move_out_from_slab_middle_A": [{"Zn": -0.11}, {"Zn": -0.27}]}, "structure": {"origin_choice": 2, "cell": {"a": 12.081}, "sites": [["Zr", "48f", 0.4377, 0.125, 0.125], ["Zn", "16c", 0, 0, 0], ["Zn", "32e", 0.2051, 0.2051, 0.2051], ["N", "16d", 0.5, 0.5, 0.5]], "relaxed_in": "r²SCAN", "starting_structure": "a calculated one from the Materials Project", "slab": {"atoms": 84, "thickness_A": 12.8, "surface_cell": {"a": 8.54, "b": 12.08, "gamma": 90.0}}}, "ground_state": {"method": "r²SCAN", "program": "dft", "energy_above_hull_meV_per_atom": 0, "magnetic_order": "none"}, "notes_on_the_results": {"notes": ["Another cut of this face gives 1.93 J/m², as the mean of its two sides."]}, "run_times": {"this_property": ["The learned potential PET-OMat, first guess at the structure, which DFT may not use (28 atoms): 8 s on 4 vCPUs (Intel Xeon).", "The learned potential PET-OMat, screening and relaxations of candidate slabs, 4 runs: from 67 s (at most 112 atoms, 1 face) to 4.3 min (at most 112 atoms, 6 faces) on 16 vCPUs (AMD EPYC), summing to 10 min.", "r²SCAN relaxation in a fixed cell, 6 runs (cell with vacuum): from 49 s (56 atoms, 25 k-points, 5 steps) to 2.8 min (84 atoms, 15 k-points, 6 steps) on 16 vCPUs (AMD EPYC), summing to 9.8 min.", "r²SCAN single point, 9 runs: from 46 s (56 atoms, 49 k-points, cell with vacuum) to 3.0 min (84 atoms, 35 k-points, cell with vacuum) on 16 vCPUs, summing to 14 min.", "Together these used 9.2 vCPU-hours.", "These runs were for 6 cuts of its faces together."]}}